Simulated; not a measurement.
{"material": "amorphous Al₇₆Si₁₆Y₈ oxide", "family": "silicate glasses and oxynitrides", "design": {"base": "Al", "second": "Si", "second_percent": 16, "third": "Y", "third_percent": 8, "fourth": null, "fourth_percent": 0, "nitrogen": 0}, "nominal_atomic_percent": {"Al": 29.46, "O": 61.24, "Si": 6.2, "Y": 3.1}, "method": "One cell of this glass, which learned potentials quenched from the melt and DFT then relaxed. One cell's values scatter about the glass's. Springs kept the hot anions from pairing. So fast a quench leaves more disorder than a real glass has, and the composition may really crystallise or unmix. VASP then calculated the cells in r²SCAN+rVV10 at one k-point, without spin. A cell counts as relaxed if no force is over 0.15 eV/Å. A learned potential proposes how the ions follow a strain or a field, and directions in which it slides are pinned. That can leave one cell's modulus a fifth too high. The moduli are Voigt's averages, an upper bound. Neighbours are counted within 1.32 times the cation's usual distance to its three nearest anions, and their means are over the cations. The mean bond length averages each kind of bond's median. The formation energy is from the elements' crystals and molecules, whose runs had their own cutoff and k-meshes, with no correction. The electrons' responses are plain r²SCAN's. The spectrum is of independent electrons on a finer mesh, with the empty bands raised by HSE06's shift. Tauc's line is fitted where α is 30,000 to 200,000 per cm, and no gap is given where it ends well below the cells' lowest transitions. The index is at 633 nm, from ε∞ in a finite field, with that spectrum's dispersion.", "check_against_measurements": {"summary": "Against measurements on dense films and bulk glasses of oxides and oxynitrides, this method's mean error, and its root-mean-square error in a change, were: density 1% low and 5% (45 cases); Young's modulus 18% low and 21% (29 cases); index 1% high and 3% (34 cases); dielectric constant κ 3% low and 37% (76 cases); Tauc gap 13% low and 23% (31 cases, and 1 with no value). Over amorphous materials of all sorts, they were 1% high and 2% for 50 bond lengths, and 1% high and 13% for 53 coordination numbers. No formation energy or thermal conductivity was compared.", "properties": {"density": {"bar": "met", "least_change_taken_as_resolved": "12%"}, "Young's modulus": {"bar": "missed, with an error in a change of 21% (23% among films), against a bar of 11% and 64% for predicting no change", "least_change_taken_as_resolved": "26%"}, "refractive index": {"bar": "missed, with an error in a change of 4.1% among films, against a bar of 3.5% and 19% for predicting no change", "least_change_taken_as_resolved": "7%"}, "dielectric constant κ": {"bar": "missed, with an error in a change of 37% (45% among films), against a bar of 15% and 90% for predicting no change", "least_change_taken_as_resolved": "45%"}, "Tauc gap": {"bar": "missed, with an error in a change of 23%, against a bar of 9% and 39% for predicting no change", "least_change_taken_as_resolved": "26%"}, "mean bond length": {"bar": "missed, with an error in a change of 2.7% among films, against a bar of 2% and 22% for predicting no change", "least_change_taken_as_resolved": "4%"}, "mean coordination number": {"bar": "missed, with an error in a change of 13% (15% among films), against a bar of 10% and 69% for predicting no change", "least_change_taken_as_resolved": "17%"}}}, "atoms_in_the_cell": {"Al": 29, "O": 62, "Si": 7, "Y": 3}, "density_g_per_cm3": 3.172, "youngs_modulus_gpa": 124.159, "mean_coordination": 4.564, "mean_bond_length_angstrom": 1.83, "formation_energy_ev_per_atom": -3.203, "bulk_modulus_gpa": 101.09, "shear_modulus_gpa": 47.927, "failures": [], "structure_from_the_learned_potential": {"cubic_cell_side_angstrom": 10.547, "positions_angstrom": {"Al": [[1.666, 8.662, 8.031], [8.576, 8.704, 4.2], [7.452, 0.48, 4.941], [9.293, 6.095, 3.985], [6.955, 7.74, 2.414], [8.832, 7.433, 7.936], [5.763, 2.201, 9.713], [1.577, 4.519, 5.762], [2.805, 10.131, 5.678], [10.437, 2.527, 7.964], [9.498, 10.141, 9.275], [9.382, 4.678, 6.593], [4.553, 0.315, 7.836], [1.987, 0.52, 1.579], [0.727, 7.366, 5.767], [2.856, 2.99, 8.166], [4.286, 2.521, 5.753], [6.931, 2.169, 2.077], [6.503, 9.015, 8.515], [3.093, 6.328, 1.798], [9.115, 4.253, 1.961], [9.545, 4.879, 9.73], [3.491, 3.595, 3.227], [7.924, 1.816, 7.593], [6.023, 8.316, 6.002], [9.553, 9.678, 1.517], [3.805, 4.585, 10.529], [9.876, 2.028, 0.425], [6.58, 4.912, 0.9]], "O": [[4.327, 2.022, 8.605], [8.334, 8.865, 8.969], [1.762, 3.954, 3.987], [9.096, 0.301, 0.291], [8.206, 9.088, 2.448], [9.023, 2.952, 6.833], [4.298, 4.958, 4.145], [10.513, 7.697, 7.405], [5.265, 9.306, 7.22], [10.133, 8.307, 0.692], [2.74, 7.615, 8.861], [6.362, 3.837, 2.252], [9.82, 6.063, 2.233], [3.894, 6.391, 0.23], [1.592, 7.061, 1.757], [5.474, 4.04, 10.3], [0.205, 3.498, 1.693], [2.662, 4.087, 9.429], [5.06, 6.965, 5.525], [3.646, 7.257, 3.284], [4.472, 2.456, 4.038], [6.415, 6.549, 1.349], [10.447, 2.089, 3.896], [7.03, 9.288, 4.911], [2.867, 10.198, 8.262], [2.927, 3.487, 6.443], [3.333, 4.557, 1.734], [8.854, 5.615, 8.249], [5.509, 8.86, 2.432], [0.188, 5.954, 10.309], [8.554, 2.508, 1.503], [7.014, 0.861, 6.538], [9.386, 0.963, 8.203], [8.285, 4.824, 0.424], [4.88, 6.043, 8.401], [2.239, 2.054, 2.473], [10.084, 7.831, 4.507], [1.428, 0.283, 4.891], [5.314, 8.294, 9.71], [3.163, 9.792, 2.208], [9.951, 3.171, 9.575], [9.223, 10.436, 4.614], [7.096, 2.794, 8.762], [2.338, 6.208, 5.467], [7.751, 7.068, 3.857], [4.071, 9.385, 4.692], [0.699, 9.786, 9.097], [7.186, 7.675, 7.25], [5.659, 3.434, 6.336], [3.01, 0.355, 0.04], [0.552, 4.056, 7.17], [8.691, 4.431, 3.641], [10.46, 5.6, 5.406], [7.095, 1.667, 3.745], [5.882, 1.469, 0.838], [5.929, 0.174, 9.139], [1.919, 8.683, 6.266], [3.864, 0.895, 6.282], [0.34, 10.448, 2.51], [0.9, 1.153, 0.216], [7.778, 5.151, 5.984], [1.517, 1.775, 8.342]], "Si": [[4.184, 7.138, 9.309], [4.068, 8.909, 3.199], [1.839, 0.483, 9.386], [0.163, 6.854, 1.083], [0.952, 2.925, 2.999], [0.102, 0.488, 4.073], [3.83, 6.349, 4.763]], "Y": [[4.948, 10.054, 0.537], [6.63, 4.005, 4.447], [6.483, 4.817, 7.741]]}}, "structure_relaxed_by_dft": {"cubic_cell_side_angstrom": 10.542, "positions_angstrom": {"Al": [[1.655, 8.655, 8.025], [8.567, 8.691, 4.2], [7.441, 0.475, 4.933], [9.284, 6.086, 3.997], [6.946, 7.742, 2.405], [8.824, 7.43, 7.939], [5.759, 2.201, 9.704], [1.583, 4.518, 5.758], [2.798, 10.128, 5.691], [10.432, 2.526, 7.961], [9.492, 10.135, 9.269], [9.391, 4.683, 6.594], [4.55, 0.318, 7.834], [1.985, 0.515, 1.576], [0.724, 7.361, 5.765], [2.848, 2.993, 8.153], [4.295, 2.513, 5.737], [6.927, 2.17, 2.077], [6.499, 9.019, 8.512], [3.111, 6.31, 1.805], [9.109, 4.249, 1.963], [9.546, 4.879, 9.726], [3.486, 3.584, 3.219], [7.918, 1.817, 7.587], [6.019, 8.312, 6.006], [9.55, 9.679, 1.521], [3.798, 4.578, 10.515], [9.87, 2.027, 0.423], [6.576, 4.918, 0.886]], "O": [[4.317, 2.027, 8.605], [8.325, 8.857, 8.984], [1.761, 3.955, 3.985], [9.092, 0.299, 0.289], [8.198, 9.084, 2.443], [9.012, 2.962, 6.836], [4.293, 4.949, 4.136], [10.502, 7.695, 7.405], [5.264, 9.309, 7.217], [10.154, 8.31, 0.712], [2.73, 7.604, 8.849], [6.378, 3.848, 2.248], [9.817, 6.052, 2.24], [3.885, 6.384, 0.226], [1.604, 7.033, 1.783], [5.469, 4.038, 10.29], [0.204, 3.495, 1.683], [2.648, 4.093, 9.413], [5.062, 6.957, 5.535], [3.658, 7.25, 3.288], [4.469, 2.442, 4.021], [6.411, 6.56, 1.323], [10.436, 2.094, 3.9], [7.023, 9.278, 4.911], [2.865, 10.19, 8.251], [2.937, 3.483, 6.431], [3.343, 4.539, 1.726], [8.86, 5.616, 8.248], [5.504, 8.862, 2.437], [0.19, 5.953, 10.311], [8.55, 2.504, 1.502], [7.008, 0.864, 6.53], [9.38, 0.964, 8.197], [8.285, 4.822, 0.421], [4.888, 6.043, 8.397], [2.233, 2.048, 2.48], [10.071, 7.821, 4.508], [1.416, 0.292, 4.916], [5.299, 8.303, 9.704], [3.142, 9.772, 2.203], [9.945, 3.17, 9.57], [9.211, 10.429, 4.615], [7.094, 2.795, 8.759], [2.342, 6.205, 5.465], [7.739, 7.055, 3.842], [4.052, 9.383, 4.695], [0.693, 9.783, 9.082], [7.185, 7.681, 7.252], [5.666, 3.435, 6.32], [3.012, 0.359, 0.041], [0.562, 4.043, 7.162], [8.71, 4.414, 3.651], [10.468, 5.597, 5.407], [7.091, 1.655, 3.734], [5.876, 1.48, 0.836], [5.93, 0.186, 9.134], [1.911, 8.673, 6.26], [3.866, 0.898, 6.278], [0.334, 10.451, 2.517], [0.895, 1.146, 0.213], [7.796, 5.181, 5.977], [1.515, 1.775, 8.332]], "Si": [[4.178, 7.136, 9.302], [4.06, 8.907, 3.202], [1.839, 0.482, 9.378], [0.173, 6.847, 1.097], [0.945, 2.928, 2.996], [0.097, 0.492, 4.081], [3.835, 6.343, 4.763]], "Y": [[4.948, 10.057, 0.547], [6.648, 4.022, 4.444], [6.487, 4.814, 7.732]]}}, "run_times": ["melt and quench on the learned potential PET-MAD-S 1.6 (with VASP's single points, to correct its pressure), 6 runs (98 to 101 atoms): 2,218 to 7,025 s each on 4 vCPUs (AMD EPYC, Intel Xeon).", "r²SCAN+rVV10 relaxation in VASP, 6 runs (98 to 101 atoms): 264 to 440 s each on 16 vCPUs (AMD EPYC, Intel Xeon).", "r²SCAN response to a field in VASP, 4 runs (98 atoms): 652 to 938 s each on 16 vCPUs (AMD EPYC, Intel Xeon).", "r²SCAN+rVV10 force constants in VASP, 4 runs (98 atoms): 330 to 690 s each on 16 vCPUs (AMD EPYC, Intel Xeon).", "r²SCAN+rVV10 elastic constants in VASP, 6 runs (98 to 101 atoms): 651 to 964 s each on 16 vCPUs (AMD EPYC, Intel Xeon).", "HSE06 levels in VASP, 4 runs (98 atoms): 141 to 178 s each on 16 vCPUs (AMD EPYC).", "r²SCAN optical spectrum in VASP, 4 runs (98 atoms): 259 to 585 s each on 16 vCPUs (AMD EPYC, Intel Xeon)."]}